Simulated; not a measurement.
{"formula": "LiNbO3", "space_group": "R3c", "property": "a dopant's or impurity's charge states, levels and formation energy", "of": {"defect": "Sn on Nb's site"}, "series": ["Guests on Nb's site in LiNbO3 (R3c)", "Sn on Nb's site in different crystals"], "results": {"r²SCAN": {"method": {"name": "r²SCAN supercell at one k-point, searched from several starting structures in PBEsol, corrected for its size, and set against HSE06's band edges, with the energies of the states that are stable or nearly so from a larger supercell of 190 atoms", "program": "VASP 6.6.1 for the supercells and the alignment of the band edges, and our DFT code for the host's permittivities, gap in HSE06 and competing phases, with our own scripts for the search, the relaxations and the size correction", "known_error": "As it's run here, 23 levels of single acceptors were 0.20 eV from measured ones on average, or 48% of their mean depth, and mostly too deep. It gave no value for 1 more, which may be the harder ones. The tests of the method as it's run here weren't blind: the calculation, and our rules for which values count, were refined after results on those cases had been seen, though nothing was fitted to them. With earlier builds and no larger supercell, a blind test missed our pass mark on 15 acceptors, whose depths were 0.20 eV from measured ones on average (75% of the mean depth), and mostly too large. Localised holes have come out as much as 0.8 eV too deep, which for Zn in Ga₂O₃ was 108% of the measured depth. Formation energies were checked only for 8 interstitial 3d metals in Si, and were 0.43 eV (16%) from measured ones on average, and mostly too low.", "formation_energies": "They are VASP's, all raised by 0.55 eV, which is our DFT code's difference from it on single points at a charge of −1, each with its own elements. That is because VASP's PAW files here are lighter. At a charge of +3 the shifted energy still lies about 0.20 eV above our DFT code's. The codes' difference can change with the guest's valence and bonds, so at another charge most of that shift may not apply."}, "values": {"host_band_gap_in_HSE06_eV": 5.03, "stable_charges": [2, 1, 0, -1], "further_charges_may_be_stable": true, "transition_levels": [{"charges": "+2/+1", "above_valence_band_eV": 0.98, "below_conduction_band_eV": 4.05}, {"charges": "+1/0", "rests_on": "the carrier's orbital in the distorted cell without it, which avoids self-interaction", "above_valence_band_eV": 1.13, "below_conduction_band_eV": 3.9}, {"charges": "0/-1", "rests_on": "the carrier's orbital in the distorted cell without it, which avoids self-interaction", "above_valence_band_eV": 1.22, "below_conduction_band_eV": 3.81, "kind": "hole localised at the defect"}], "formation_energy_with_fermi_level_at_valence_band_top_eV": {"+2": -0.1, "+1": 0.88, "0": 2.01, "-1": 3.22}, "formation_energy_with_fermi_level_in_mid_gap_eV": 0.71, "growth_for_these_energies": {"favours_the_defect": "most", "chemical_potentials_from_elements_at_0_K_eV": {"Sn": -3.41, "Nb": -7.72}, "in_equilibrium_with": ["O₂ gas at 1000 K and 1 bar", "solid SnO₂ from the Materials Project", "solid Li₃NbO₄ from the Materials Project"]}, "unpaired_electrons": {"+2": 1, "+1": 0, "0": 1, "-1": 0}, "capture_of_a_carrier": {"charge_before": 0, "captures": "electron", "zero_phonon_line_eV": 3.81, "relaxation_energy_eV": 1.3, "mean_phonon_energy_meV": 55, "huang_rhys_factor": 23.8, "classical_barrier_to_nonradiative_capture_eV": 1.22, "emission_peak_if_radiative_eV": 2.52, "emission_width_at_300_K_eV": 0.71}}, "bader_charges": {"method": "Bader's partition of r²SCAN's density in our DFT code, on VASP's structures and spins, in units of e. They are usually much smaller than formal charges.", "by_the_cell's_charge": {"+3": {"guest": 2.56, "atom_that_it_replaces": 2.87, "nearest_neighbours": [{"element": "O", "count": 5, "mean_charge": -1.15, "in_the_perfect_crystal": -1.26}]}, "+2": {"guest": 2.6, "atom_that_it_replaces": 2.87, "nearest_neighbours": [{"element": "O", "count": 6, "mean_charge": -1.14, "in_the_perfect_crystal": -1.26}]}, "+1": {"guest": 2.6, "atom_that_it_replaces": 2.87, "nearest_neighbours": [{"element": "O", "count": 6, "mean_charge": -1.19, "in_the_perfect_crystal": -1.26}]}, "−1": {"guest": 2.61, "atom_that_it_replaces": 2.87, "nearest_neighbours": [{"element": "O", "count": 6, "mean_charge": -1.3, "in_the_perfect_crystal": -1.26}]}}}, "second_code": {"method": "Our DFT code repeated the stable states in r²SCAN as single points on VASP's structures and spins, with its own PAW files and its own energies of the elements. It then searched each for a lower electronic state, with the spin free and the atoms held. The structures, the band edges, any change in a larger supercell and any hydrogen-like estimate are taken from the first calculation, so those aren't checked. For a localised carrier only the closed shell at its structure was repeated, since its energy is taken from that.", "levels_above_valence_band": {"(+2/+1)": {"VASP_eV": 0.98, "dft_eV": 1.05, "difference_as_percent_of_the_gap": 1.3}, "(+1/0)": {"VASP_eV": 1.13, "dft_eV": 1.09, "difference_as_percent_of_the_gap": -0.8}, "(0/−1)": {"VASP_eV": 1.22, "dft_eV": 1.27, "difference_as_percent_of_the_gap": 1.0}}, "formation_energy_from_the_elements_in_mid_gap": {"dft_eV": 5.01, "difference_as_percent": 12.3}, "search_by_charge": {"+3": "It found no state more than 0.05 eV lower.", "+2": "It found no state more than 0.05 eV lower.", "+1": "It found no state more than 0.05 eV lower.", "−1": "It found no state more than 0.05 eV lower."}}, "g0w0": {"method": "Our DFT code ran G₀W₀ from r²SCAN, without spin–orbit coupling, on the host's own cell, with a k-mesh of 3×3×3, and on the defect's closed shells, with the supercell's 80 sites and one k-point. A closed shell's quasiparticle gives the level with the atoms held, and our own code corrects that for the cell's size, taking its charge as a point. VASP's energy of the relaxation that follows is added where an electron leaves, and subtracted where one arrives. A level that takes several electrons at once is the mean of its steps. These levels weren't converged in the cell's size or checked against measurements, and a d or f level can depend strongly on the functional from which G₀W₀ starts.", "host's_gap_eV": 5.3, "levels": {"(+2/+1)": {"r²SCAN's_level_as_percent_of_HSE06's_gap": 19, "as_percent_of_its_gap": 11, "steps": [{"from_charge": 1, "to_charge": 2, "G₀W₀'s_level_with_the_atoms_held_eV": 0.01, "change_in_a_larger_supercell_eV": 0.07}]}}}}, "HSE06": {"method": {"name": "HSE06 supercell at one k-point, with the atoms relaxed from where r²SCAN left them after a search in PBEsol, and corrected for its size, with r²SCAN's changes of energy in a larger supercell of 190 atoms", "program": "Our DFT code, after the semilocal runs in VASP 6.6.1, with our own scripts for the search, the relaxations and the size correction", "known_error": "As it's run here, 22 levels of single acceptors were 0.12 eV from measured ones on average, or 29% of their mean depth. It gave no value for 2 more, which may be the harder ones. The tests of the method as it's run here weren't blind: the calculation, and our rules for which values count, were refined after results on those cases had been seen, though nothing was fitted to them. It usually binds a localised hole less deeply than the study in r²SCAN does."}, "values": {"host_band_gap_eV": 5.13, "stable_charges": [3, 2, 1, -1], "further_charges_may_be_stable": true, "transition_levels": [{"charges": "+3/+2", "above_valence_band_eV": 1.08, "below_conduction_band_eV": 4.05}, {"charges": "+2/+1", "above_valence_band_eV": 1.22, "below_conduction_band_eV": 3.91}, {"charges": "+1/-1", "above_valence_band_eV": 1.28, "below_conduction_band_eV": 3.85}]}}, "DD-RSH-CAM": {"method": {"name": "DD-RSH-CAM supercell at one k-point, with the atoms relaxed from where r²SCAN left them after a search in PBEsol, and corrected for its size, with r²SCAN's changes of energy in a larger supercell of 190 atoms", "program": "Our DFT code, after the semilocal runs in VASP 6.6.1, with our own scripts for the search, the relaxations and the size correction", "known_error": "As it's run here, 20 levels of single acceptors were 0.53 eV from measured ones on average, or 122% of their mean depth, and mostly too deep. We count that as a miss. It gave no value for 4 more, which may be the harder ones. The tests of the method as it's run here weren't blind: the calculation, and our rules for which values count, were refined after results on those cases had been seen, though nothing was fitted to them. Localised holes have come out over 1 eV too deep, which for Li in MgO is over 150% of the measured depth."}, "values": {"host_band_gap_eV": 6.19, "stable_charges": [3, 2, -1, -2], "further_charges_may_be_stable": true, "transition_levels": [{"charges": "+3/+2", "above_valence_band_eV": 1.8, "below_conduction_band_eV": 4.39}, {"charges": "+2/-1", "above_valence_band_eV": 2.03, "below_conduction_band_eV": 4.16}, {"charges": "-1/-2", "above_valence_band_eV": 5.68, "below_conduction_band_eV": 0.52}]}}}, "formation_energy_from_the_elements_in_mid_gap": {"about": "The guest comes from its element at 0 K, and any atom that it replaces returns to its own, so no compound limits their chemical potentials. The Fermi level is in the middle of HSE06's gap, and each method has its own lowest charge there. The elements have r²SCAN's structures and magnetic orders in each method, but for weak moments and moves worth under 0.05 eV, and any change that r²SCAN found in a larger supercell is added in each. Unless it's noted otherwise, the r²SCAN and rev-vdW-DF2 values are VASP's, shifted by our DFT code's difference from it on single points in r²SCAN. The HSE06 value comes from the same code and supercells as its levels, with no dispersion forces. The rev-vdW-DF2 value comes from single points in VASP on r²SCAN's structures and spins, at each charge within 0.5 eV of the lowest in r²SCAN. HSE06's and rev-vdW-DF2's formation energies haven't been checked against measurements. HSE06's value rests on elemental Nb, and a hybrid is poorly suited to a metal with partly filled d bands. The shift of VASP's values is 0.55 eV upwards.", "r²SCAN": {"program": "VASP, shifted towards our DFT code", "charge": -1, "energy_eV": 5.01}, "HSE06": {"program": "our DFT code", "charge": -1, "energy_eV": 5.12, "by_charge_with_fermi_level_at_valence_band_top_eV": {"+3": 2.82, "+2": 3.91, "+1": 5.13, "−1": 7.68}}, "rev-vdW-DF2": {"program": "VASP, shifted towards our DFT code", "charge": -1, "energy_eV": 4.91}, "agreement": {"on_the_sign": "they agree", "spread_eV": 0.21, "spread_as_percent_of_the_mean_size": 4}}, "explaining_quantities": {"about": "These are for the first supercell, and the charges that came out stable, except those whose energy is only an estimate. Each functional relaxes from the last one's structure, and stops once it's predicted to gain under 8 meV more (16 in r²SCAN, after its first step), so distances may be a few hundredths of an Å off its own minimum, or still the last one's. One k-point can split bonds that should be equal, by as much as 6% for a soft centre in a narrow gap, and so a splitting of that size doesn't show a real distortion. A guest's move off its site may be false too. Orbitals are Kohn–Sham ones at the supercell's one k-point, which misses the band edges, and count from that functional's own valence-band top with no correction for the cell's charge, so they aren't transition levels. The nearest atoms needn't all be bonded.", "host_band_edges_on_r²SCAN's_structure_with_the_mean_potentials_aligned": {"r²SCAN": {"valence_band_top_eV": 0.0, "conduction_band_bottom_eV": 3.94}, "HSE06": {"valence_band_top_eV": -0.71, "conduction_band_bottom_eV": 4.32}}, "host_static_permittivity_in_r²SCAN_principal_values": [24.3, 39.6, 39.6], "r²SCAN": {"moments_and_shares": "within VASP's atomic spheres", "nearest_atoms_of_the_replaced_atom_Å": {"O": [1.9, 1.9, 1.9, 2.13, 2.13, 2.14]}, "by_charge": {"+3": {"is_settled": false, "nearest_atoms_Å": {"O": [1.96, 1.96, 1.96, 2.03, 2.17, 2.57]}, "guest_off_its_site_Å": 0.37, "largest_move_of_a_host_atom_Å": 1.5, "the_cell's_moment_μB": 0, "highest_filled_orbital": {"eV": 0.14, "percent_on_the_guest": 1}, "lowest_empty_orbital": {"eV": 3.3, "percent_on_the_guest": 5}}, "+2": {"nearest_atoms_Å": {"O": [1.99, 2.0, 2.02, 2.04, 2.1, 2.27]}, "guest_off_its_site_Å": 0.24, "largest_move_of_a_host_atom_Å": 0.9, "the_cell's_moment_μB": 1, "moment_on_the_guest_μB": -0.01, "highest_filled_orbital": {"eV": 0.15, "percent_on_the_guest": 1}, "lowest_empty_orbital": {"eV": 0.47, "percent_on_the_guest": 1}}, "+1": {"nearest_atoms_Å": {"O": [1.99, 1.99, 2.07, 2.07, 2.11, 2.22]}, "guest_off_its_site_Å": 0.15, "largest_move_of_a_host_atom_Å": 0.87, "the_cell's_moment_μB": 0, "highest_filled_orbital": {"eV": 0.2, "percent_on_the_guest": 1}, "lowest_empty_orbital": {"eV": 3.61, "percent_on_the_guest": 3}}, "0": {"nearest_atoms_Å": {"O": [2.0, 2.0, 2.06, 2.07, 2.08, 2.08]}, "guest_off_its_site_Å": 0.16, "largest_move_of_a_host_atom_Å": 0.17, "percent_of_the_trapped_carrier_on_the_guest": 1}, "-1": {"nearest_atoms_Å": {"O": [2.01, 2.01, 2.01, 2.1, 2.1, 2.1]}, "guest_off_its_site_Å": 0.08, "largest_move_of_a_host_atom_Å": 0.08, "the_cell's_moment_μB": 0, "highest_filled_orbital": {"eV": 0.07, "percent_on_the_guest": 1}, "lowest_empty_orbital": {"eV": 3.86, "percent_on_the_guest": 2}}}}, "HSE06": {"moments_and_shares": "Hirshfeld's and Voronoi's, in our DFT code", "nearest_atoms_of_the_replaced_atom_Å": {"O": [1.86, 1.87, 1.87, 2.13, 2.13, 2.14]}, "by_charge": {"+3": {"nearest_atoms_Å": {"O": [1.95, 1.95, 1.95, 2.02, 2.16, 2.58]}, "guest_off_its_site_Å": 0.4, "largest_move_of_a_host_atom_Å": 1.54, "the_cell's_moment_μB": 0, "highest_filled_orbital": {"eV": 0.19, "percent_on_the_guest": 0}, "lowest_empty_orbital": {"eV": 4.78, "percent_on_the_guest": 7}}, "+2": {"nearest_atoms_Å": {"O": [1.97, 1.99, 2.0, 2.05, 2.11, 2.42]}, "guest_off_its_site_Å": 0.31, "largest_move_of_a_host_atom_Å": 1.04, "the_cell's_moment_μB": 1, "moment_on_the_guest_μB": 0.0, "highest_filled_orbital": {"eV": 0.03, "percent_on_the_guest": 0}, "lowest_empty_orbital": {"eV": 2.55, "percent_on_the_guest": 0}}, "+1": {"nearest_atoms_Å": {"O": [1.98, 1.99, 2.06, 2.07, 2.12, 2.22]}, "guest_off_its_site_Å": 0.17, "largest_move_of_a_host_atom_Å": 0.89, "the_cell's_moment_μB": 0, "highest_filled_orbital": {"eV": 0.22, "percent_on_the_guest": 1}, "lowest_empty_orbital": {"eV": 4.99, "percent_on_the_guest": 1}}, "-1": {"nearest_atoms_Å": {"O": [2.01, 2.01, 2.01, 2.11, 2.11, 2.11]}, "guest_off_its_site_Å": 0.08, "largest_move_of_a_host_atom_Å": 0.11, "the_cell's_moment_μB": 0, "highest_filled_orbital": {"eV": 0.04, "percent_on_the_guest": 0}, "lowest_empty_orbital": {"eV": 5.18, "percent_on_the_guest": 1}}}}, "DD-RSH-CAM": {"moments_and_shares": "Hirshfeld's and Voronoi's, in our DFT code", "nearest_atoms_of_the_replaced_atom_Å": {"O": [1.85, 1.86, 1.86, 2.13, 2.13, 2.13]}, "by_charge": {"+3": {"nearest_atoms_Å": {"O": [1.94, 1.95, 1.95, 2.02, 2.15, 2.59]}, "guest_off_its_site_Å": 0.4, "largest_move_of_a_host_atom_Å": 1.56, "the_cell's_moment_μB": 0, "highest_filled_orbital": {"eV": 0.16, "percent_on_the_guest": 0}, "lowest_empty_orbital": {"eV": 5.9, "percent_on_the_guest": 8}}, "+2": {"nearest_atoms_Å": {"O": [1.97, 1.98, 1.99, 2.04, 2.1, 2.44]}, "guest_off_its_site_Å": 0.32, "largest_move_of_a_host_atom_Å": 1.05, "the_cell's_moment_μB": 1, "moment_on_the_guest_μB": 0.0, "highest_filled_orbital": {"eV": 0.03, "percent_on_the_guest": 0}, "lowest_empty_orbital": {"eV": 4.24, "percent_on_the_guest": 1}}, "-1": {"nearest_atoms_Å": {"O": [2.0, 2.0, 2.0, 2.1, 2.1, 2.1]}, "guest_off_its_site_Å": 0.09, "largest_move_of_a_host_atom_Å": 0.11, "the_cell's_moment_μB": 0, "highest_filled_orbital": {"eV": 0.03, "percent_on_the_guest": 0}, "lowest_empty_orbital": {"eV": 6.25, "percent_on_the_guest": 1}}, "-2": {"nearest_atoms_Å": {"O": [1.99, 2.0, 2.0, 2.08, 2.09, 2.1]}, "guest_off_its_site_Å": 0.09, "largest_move_of_a_host_atom_Å": 0.1, "the_cell's_moment_μB": 1, "moment_on_the_guest_μB": 0.0, "highest_filled_orbital": {"eV": 4.71, "percent_on_the_guest": 0}, "lowest_empty_orbital": {"eV": 6.04, "percent_on_the_guest": 0}}}}}, "structure": {"host": {"relaxed_in": "r²SCAN", "relaxed_by": "our DFT code", "cell": {"a": 5.138, "c": 13.884}, "sites": [["Li", "6a", 0, 0, 0], ["Nb", "6a", 0, 0, 0.2181], ["O", "18b", 0.0448, 0.3435, 0.2812]], "starting_structure": "a measured one from the Crystallography Open Database"}, "defect_in_r²SCAN": {"supercell_vectors_Å": [[-5.138, -8.899, 0.0], [-10.275, 0.0, 0.0], [-5.138, -2.966, -9.256]], "the_16_nearest_atoms_from_the_guest_by_charge_Å": {"+3, not settled": [["O", -0.66, -1.4, 1.2], ["O", -0.36, 1.59, 1.09], ["O", -1.45, 0.07, -1.32], ["O", 0.95, -1.35, -1.18], ["O", 1.43, 1.32, -0.96], ["O", 2.46, 0.75, -0.04], ["Li", -2.45, -1.53, -0.64], ["Li", 0.28, -0.03, -3.07], ["Li", 0.3, 3.11, -0.36], ["Li", 2.82, -1.59, -0.6], ["Li", -2.23, 1.59, 1.86], ["O", -3.13, -0.09, 1.11], ["Li", 0.38, -2.92, 1.77], ["Nb", -2.36, 1.58, -2.11], ["Nb", -2.17, -1.41, 2.47], ["O", -1.4, -3.07, -1.26]], "+2": [["O", 1.67, 0.0, 1.08], ["O", -1.05, -1.43, 0.92], ["O", 0.77, -1.28, -1.35], ["O", -1.59, 0.31, -1.25], ["O", 0.85, 1.53, -1.15], ["O", -0.96, 1.18, 1.68], ["Li", -0.1, 0.18, -2.88], ["Li", 2.61, -1.35, -0.55], ["Li", -2.6, -1.32, -0.71], ["O", -1.46, 0.39, 2.74], ["Li", 0.03, -2.82, 1.76], ["Li", -0.02, 3.26, -0.68], ["Li", 2.53, 1.64, 1.77], ["O", 1.91, -2.76, 1.05], ["Nb", -0.01, -2.82, -2.19], ["O", -3.49, -0.04, 0.99]], "+1": [["O", -1.04, -1.47, 0.85], ["O", 1.73, -0.06, 0.98], ["O", 0.75, -1.31, -1.41], ["O", -1.57, 0.28, -1.32], ["O", 0.87, 1.48, -1.23], ["O", -1.0, 1.19, 1.58], ["Li", -0.07, 0.14, -2.93], ["Li", 2.6, -1.36, -0.61], ["Li", -2.57, -1.36, -0.75], ["O", -1.51, 0.38, 2.73], ["Li", 0.0, 3.21, -0.77], ["Li", 0.04, -2.86, 1.68], ["Li", 2.54, 1.59, 1.67], ["O", 1.92, -2.81, 0.96], ["O", -3.49, -0.08, 0.9], ["O", 1.5, 3.17, 0.92]], "0": [["O", 1.71, -0.14, 1.03], ["O", -1.06, -1.36, 1.02], ["O", 0.73, -1.39, -1.34], ["O", -0.84, 1.54, 1.09], ["O", 0.87, 1.4, -1.27], ["O", -1.61, 0.16, -1.31], ["Li", -0.03, 0.08, -2.92], ["Li", 2.58, -1.41, -0.55], ["Li", -2.59, -1.43, -0.53], ["Li", 0.02, 3.12, -0.7], ["Li", -0.04, -2.88, 1.74], ["Li", 2.51, 1.53, 1.7], ["Li", -2.7, 1.55, 1.78], ["O", 1.87, -2.88, 1.03], ["O", 1.52, 3.14, 1.0], ["Nb", -0.02, -2.92, -2.18]], "-1": [["O", -1.04, -1.42, 0.97], ["O", -0.71, 1.61, 0.97], ["O", 1.76, -0.19, 0.96], ["O", 0.7, -1.43, -1.37], ["O", 0.9, 1.34, -1.35], ["O", -1.59, 0.12, -1.37], ["Li", -0.01, 0.0, -2.94], ["Li", -2.54, -1.49, -0.61], ["Li", 2.57, -1.45, -0.61], ["Li", -0.02, 2.96, -0.59], ["Li", 2.56, 1.47, 1.65], ["Li", -0.02, -2.95, 1.67], ["Li", -2.55, 1.5, 1.66], ["O", 1.86, -2.92, 0.97], ["O", 1.6, 3.08, 0.96], ["O", -3.46, -0.15, 0.97]]}}}, "notes": {"on all the methods": ["Charges from +3 to −3 were calculated, in a supercell of 80 atoms whose images lie 10.3 Å apart. There, at one mean-value k-point, away from Γ, VASP relaxed 118 defect structures with PBEsol, and then, with r²SCAN, the best at each charge that the defect held. A relaxation stops, often at its first step in the second functional, once it is predicted to gain under 4 meV more in the first or 8 meV in the second (16 after its first step), and that gain is counted. One that runs out of steps may have up to 50 meV left. The size correction (after Kumagai and Oba) uses a static permittivity of 24 to 40 by axis. Of the structures in PBEsol, 48 began from random distortions, at charges of +3, +2, +1, 0, −1 and −2, and 19 of these came to no usable end. Where PBEsol left other forms near the best there, the lowest few were relaxed in r²SCAN too. Next, four in PBEsol began from the best structure of a nearby charge, which led to a lower state at a charge of +3. Last, at +1, 16 in PBEsol began with two of the host's O atoms joined, which led to a lower state at a charge of +2 and +1. That stage, with its finds carried to nearby charges, lowered the first supercell's own state by 0.09 eV at +3, 0.31 eV at +2 and 0.54 eV at +1. Since the first supercell's size can decide between close structures, two more of them, at a charge of +3, were relaxed in r²SCAN in a larger one too. No clearly lower state came of that.", "Only the nearest neighbours are listed, so longer bonds may be left out.", "Every value leaves out spin–orbit coupling, which in r²SCAN narrows the host's gap by 0.04 eV (1%).", "The host was relaxed with its symmetry kept. On a coarser k-mesh that both codes took, VASP's gap with the supercell's PAW files differs from our DFT code's in HSE06 by −0.108 eV (−2.2%), and in DD-RSH-CAM by −0.125 eV (−2.1%). The conduction-band bottom is set by our DFT code's gap, so depths below it from VASP's cells would change by as much against VASP's own.", "DD-RSH-CAM's share of exact exchange comes from the electronic permittivity in r²SCAN, and wasn't made self-consistent. Fitted to the screening in the random-phase approximation on r²SCAN's bands, its inverse range is 1.40 Å⁻¹.", "The search can still miss a lower structure. In 91 settled defects of a random sample, twelve further random starting structures at each charge that they held lowered the least energy at some Fermi level by over 0.1 eV in 11, in r²SCAN's first supercell. The median of those falls was 0.4 eV (17% of the gap), and the largest 1.9 eV. Counting unstable charges too, 27 of 424 states fell by over 0.1 eV. This record's values include no such further random structures.", "At a charge of +3 and +2, the search's last stage replaced its earlier state, for a gain of under 0.5 eV. That earlier state could still be the lower in a larger supercell or a hybrid.", "To scale any error here, 0.1 eV is 2% of this crystal's gap in HSE06. The tests and other runs of ours that the methods' notes cite mostly used earlier builds of the programs."], "on r²SCAN": ["Aligned by the mean electrostatic potential, HSE06's valence-band top lies 0.71 eV below r²SCAN's, and its conduction-band bottom 0.38 eV above r²SCAN's, whose gap is 3.94 eV with the supercell's settings. Unless it is said below, a deep level stays put while those edges move, so its depth changes by that edge's shift.", "With r²SCAN, VASP also relaxed the states that are stable or nearly so in a larger supercell, of 190 atoms whose images lie 13.7 Å apart, and corrected them likewise. That changed their energies by +0.13 eV at +3, −0.14 eV at +2, −0.07 eV at +1, −0.02 eV at 0, −0.01 eV at 0 with the hole trapped, +0.02 eV at −1 and +0.14 eV at −2. The results include those changes, while the structures and the relaxation that follows a capture are the first cell's. Any other charge takes the change of the nearest one that was repeated without a trapped carrier. Counting from the valence-band top, the first cell alone gave (+3/+1) at 1.01 eV; (+1/0) at 1.07 eV; (0/−1) at 1.19 eV; (−1/−2) at 4.83 eV. Not all of that is settled. A still larger cell might move (+3/+2) by up to as much again, either way.", "At the level (0/−1) the hole is localised on a single O (one with 2 Li, 1 Nb and 1 Sn neighbours). Its energy is taken from the orbital that it empties, in the distorted cell with that orbital filled, since r²SCAN would spread it out, and moves with the valence-band top from r²SCAN to HSE06.", "At a charge of −1, it has 6 O at 2.01 to 2.10 Å, where Nb had 6 O at 1.88 to 2.14 Å. At a charge of +1, it has 6 O at 1.99 to 2.22 Å, where Nb had 6 O at 1.88 to 2.14 Å, and 2 O atoms have moved 0.7 to 0.9 Å off their sites, and two O have formed a bond of 1.49 Å. At a charge of +2, with one unpaired electron and 69% of the atoms' spin on three O, it has 6 O at 1.99 to 2.27 Å, where Nb had 6 O at 1.88 to 2.14 Å, and 2 O atoms have moved 0.8 to 0.9 Å off their sites, and two O have formed a bond of 1.41 Å. At a charge of +3, it has 5 O at 1.96 to 2.17 Å, where Nb had 6 O at 1.88 to 2.14 Å (of which 1 O is now 2.57 Å away), and lies 0.4 Å off the site, and one O atom has moved 1.5 Å off its site, and two O have formed a bond of 1.47 Å. At a charge of 0 the defect has the localised hole. 79% of its orbital is on one O. The O's 2 bonds to Li, of 1.97 to 2.18 Å, lengthen by between 0.01 and 0.36 Å, its bond to Sn, of 2.01 Å, lengthens by 0.06 Å, and its bond to Nb, of 2.02 Å, lengthens by 0.25 Å. The O moves 0.22 Å relative to those neighbours.", "At a charge of 0 the defect can capture an electron from the conduction-band bottom, which frees 3.81 eV. The atoms then move, by 2.5 amu^½ Å in mass-weighted distance, and give 1.30 eV to phonons, so the emission peaks at 2.52 eV. Of that relaxation, 0.37 eV is the correction for the cell's size, mostly for the ions' polarisation beyond it. The motion and its forces are only those within the cell. By the forces that set off that motion, the phonons' mean energy is 55 meV, and so the Huang–Rhys factor is 24. That makes the band 0.63 eV wide at half its height in the cold, and 0.71 eV at 300 K. The two states' parabolas cross 1.2 eV up, which is the classical barrier to capture without light. Any error in HSE06's gap passes into these energies. Stiff modes rule the phonons' mean energy, so the Huang–Rhys factor is a lower bound. The electron is taken from its band's edge, though by this method it first traps itself in this crystal, by 0.37 eV, which would lower the zero-phonon line by as much. In our tests of an earlier version of this method in GaN, emission peaks were 0.15 to 0.9 eV too low, or 4 to 26% of its gap.", "These further numbers aren't settled. A state at a charge of −2 isn't counted, since a carrier is too loosely held for this method to be trusted on its energy. If it is counted, then by r²SCAN's own states, at +3, +2, +1, 0, −1 and −2, without the trapped one, (−1/−2) lies 0.08 eV below the conduction-band bottom. A carrier in a wide orbital is counted from its band edge there, and moves with it from r²SCAN to HSE06. The energy of so spread an electron depends on the cell. At its one k-point, the perfect crystal's lowest empty level lies 0.00 eV above the conduction-band bottom.", "At a charge of +3, some of the holes are in a bond between the host's own O atoms. In r²SCAN the lowest such bond that we found in the perfect crystal, calculated likewise, has its own level (+2/0) 0.97 eV above the valence-band top. The defect's state in r²SCAN lies 0.12 eV higher than it would with such holes in such bonds far away, so they are taken as the host's, and that method counts no charge from +3 up. By this method a hole also traps itself in the perfect crystal, by 0.74 eV, so no more than the rest of its depth binds it to the defect. Whether a charge more positive than +2 is stable isn't known, since that turns on an energy that this method can't give.", "These numbers aren't settled, and are only for information. With the Fermi level at the valence-band top, the formation energy came out at −0.94 eV at a charge of +3. Counted from the valence-band top, the runs put the level (+3/+2) at 0.83 eV.", "O₂ is taken as no richer than at 1000 K and 1 bar, and all else is at 0 K. With the Fermi level less than 0.05 eV above the valence-band top, or less than 1.81 eV below the conduction-band bottom, its energy is below zero, so it would form until it had pushed the Fermi level back.", "The charges +1 and 0 are stable by 0.08 eV at most, which is within this method's error, so they may not all be stable. In such a compound of Nb, HSE06's gap may be too wide as well as too narrow, and the levels' depths err with it. The edges' error also passes into the formation energies of charged states, and of those with a shallow or localised carrier.", "The chemical potentials rest on energies at 0 K in r²SCAN, by our DFT code, of the elements, the host and any competing phases, each relaxed within its symmetry and searched for lower magnetic states in small cells. Those phases were picked from lists of known and predicted crystals by earlier calculations and learned potentials' estimates, so one may have been missed. Unmeasured cells that seem to be only the host with a little of the guest weren't counted.", "Between the charges +3 and +2 this Sn's Bader charge changes by only 0.04 e, so the carriers that make that difference probably lie mostly on the host's atoms.", "Between the charges +2 and +1 this Sn's Bader charge changes by only 0.01 e, so the carriers that make that difference probably lie mostly on the host's atoms.", "Between the charges +1 and −1 this Sn's Bader charge changes by only 0.01 e, so the carriers that make that difference probably lie mostly on the host's atoms.", "This Sn has no valence electron left to give once the defect's charge is −1, so at +1 and +3 the further holes are on the host's atoms."], "on HSE06": ["Our DFT code then relaxed the perfect cell and seven of the defect's structures in HSE06, on the same lattice. The perfect cell's atoms moved by up to 0.06 Å, which gained 0.96 eV, and the defect's structures were given the same moves beforehand. The valence-band top and the gap of 5.13 eV are HSE06's by our DFT code for the crystal's own cell, whose atoms were relaxed likewise, but on a k-mesh and with its symmetry kept. That widened the gap by 0.10 eV.", "At each structure's end our DFT code searched for a lower electronic state, with the net spin free. The atoms were held in that search, so it can miss a state that is lower only once they have moved. For the states that count it found none more than 0.03 eV lower.", "With r²SCAN, VASP also relaxed the states that are stable or nearly so in a larger supercell, of 190 atoms whose images lie 13.7 Å apart, and corrected them likewise. That changed their energies by +0.13 eV at +3, −0.14 eV at +2, −0.07 eV at +1, −0.01 eV at 0, +0.02 eV at −1 and +0.14 eV at −2. HSE06 wasn't run in that cell, and its energies at those charges are given the same changes. A still larger cell might move a level by up to as much again, either way. Any other charge takes the change of the nearest one that was repeated without a trapped carrier. Where its own hole is spread and not trapped, that state takes the change of the one without it.", "As the Fermi level rises through the gap, the defect's charge goes from +3 to +2, then +1, then −1. (+3/+2) lies 1.08 eV above the valence-band top and 4.05 eV below the conduction-band bottom. (+2/+1) lies 1.22 eV above the valence-band top and 3.91 eV below the conduction-band bottom. (+1/−1) lies 1.28 eV above the valence-band top and 3.85 eV below the conduction-band bottom. It takes more than one electron at once (negative U), and there the charge 0 lies 0.26 eV higher.", "Counting from the valence-band top, the study from r²SCAN's energies, in HSE06's gap of 5.03 eV on r²SCAN's structure, has (+3/+2) at 0.83 eV; (+2/+1) at 0.98 eV; (+1/0) at 1.13 eV; (0/−1) at 1.22 eV. That study's energy at a charge of 0 isn't plain r²SCAN's, whose self-interaction tends to spread a carrier. The trapped hole's energy is taken from its orbital, as calculated in the same structure without that carrier. Not all of that study's levels are settled.", "At a charge of −1, it has 6 O at 2.01 to 2.11 Å, where Nb had 6 O at 1.84 to 2.14 Å. At a charge of +1, it has 6 O at 1.98 to 2.22 Å, where Nb had 6 O at 1.84 to 2.14 Å, and 2 O atoms have moved 0.7 to 0.9 Å off their sites, and two O have formed a bond of 1.46 Å. At a charge of +2, with one unpaired electron and 91% of the atoms' spin on two O, it has 5 O at 1.97 to 2.11 Å, where Nb had 6 O at 1.84 to 2.14 Å (of which 1 O is now 2.42 Å away), and lies 0.3 Å off the site, and one O atom has moved 1.0 Å off its site, and two O have formed a bond of 1.30 Å. At a charge of +3, it has 5 O at 1.95 to 2.16 Å, where Nb had 6 O at 1.84 to 2.14 Å (of which 1 O is now 2.58 Å away), and lies 0.4 Å off the site, and one O atom has moved 1.5 Å off its site, and two O have formed a bond of 1.43 Å.", "The defect's own relaxation in HSE06 gained 0.13 eV at +3, 0.64 eV at +2, 0.13 eV at +1, 0.08 eV at 0 and 0.06 eV at −1. With self-interaction taken out, the study in r²SCAN traps a hole 1.22 eV from the valence-band top, at a charge of 0. Methods can differ by half an eV or more on such a carrier, even on one structure.", "The following capture's numbers are only for information, and aren't settled, since one of its two states isn't counted as stable. At a charge of 0 the defect can capture an electron from the conduction-band bottom, which frees 4.11 eV. The atoms then move, by 2.7 amu^½ Å in mass-weighted distance, and give 1.45 eV to phonons, so the emission peaks at 2.65 eV. Of that relaxation, 0.38 eV is the correction for the cell's size, mostly for the ions' polarisation beyond it. The motion and its forces are only those within the cell. By the forces that set off that motion, the phonons' mean energy is 55 meV, and so the Huang–Rhys factor is 27. That makes the band 0.66 eV wide at half its height in the cold, and 0.75 eV at 300 K. The two states' parabolas cross 1.2 eV up, which is the classical barrier to capture without light. Any error in HSE06's gap passes into these energies. This capture is at the level (0/−1), 1.02 eV above the valence-band top and 4.11 eV below the conduction-band bottom. That isn't among the levels above, since the state at a charge of 0 misses being stable by 0.26 eV where it comes nearest. In that state, with one unpaired electron and 82% of the atoms' spin on one O, it has 6 O at 2.00 to 2.12 Å, where Nb had 6 O at 1.84 to 2.14 Å.", "These further numbers aren't settled. A state at a charge of −2 isn't counted, since a carrier is held only weakly or loosely, and a distortion that wasn't calculated might trap it. If it is counted, then by HSE06's own states, at +3, +2, +1, 0, −1 and −2, (−1/−2) lies 0.22 eV below the conduction-band bottom.", "The charge +2 is stable by only 0.07 eV, which is within this method's error, so it may not be stable at all. In the study in r²SCAN, the last hole at a charge of +3 is bound hardly more deeply, if at all, than one that traps itself in the perfect crystal, which gains 0.74 eV with its self-interaction avoided. So it may belong or pass to the host, and that charge may not be stable. In such a compound of Nb, HSE06's gap may be too wide as well as too narrow, and the levels' depths err with it.", "The search can miss holes that are trapped on separate anions, and the hybrid was given a further start for them only where its notes say so, on one choice of atoms. So a state with several holes may lie lower than any here, by some tenths of an eV or more, which would move or add levels on the valence band's side.", "At a charge of +3, some of the holes are in a bond between the host's own O atoms. In HSE06 the lowest such bond that we found in the perfect crystal, calculated likewise, has its own level (+2/0) 1.07 eV above the valence-band top. To move two of the defect's holes into one far away would cost 0.16 eV at +3. The perfect crystal wasn't tried with several such bonds, which may attract each other, so a level at which a second one forms may still be the host's.", "This Sn has no valence electron left to give once the defect's charge is −1, so at +1 and +3 the further holes are on the host's atoms."], "on DD-RSH-CAM": ["Our DFT code then relaxed the perfect cell and seven of the defect's structures in DD-RSH-CAM, on the same lattice. The perfect cell's atoms moved by up to 0.08 Å, which gained 1.75 eV, and the defect's structures were given the same moves beforehand. The valence-band top and the gap of 6.19 eV are DD-RSH-CAM's by our DFT code for the crystal's own cell, whose atoms were relaxed likewise, but on a k-mesh and with its symmetry kept. That widened the gap by 0.16 eV. DD-RSH-CAM's share of exact exchange falls from 100% at short range to 20% at long range, which is the inverse of the crystal's electronic permittivity, and is half way between at 0.3 Å. Where a band edge is made of d levels whose shell isn't full, DD-RSH-CAM's gap can be far too wide: by 1 to 3 eV in the monoxides from MnO to NiO (Liu et al., 2020, J. Phys.: Condens. Matter 32, 015502). In our tests it is 0.7 eV too wide in TiO₂, whose shell is empty, and in LiCoO₂, whose cobalt has no moment, it is 6.5 eV where HSE06 gives 4.2.", "At each structure's end our DFT code searched for a lower electronic state, with the net spin free. The atoms were held in that search, so it can miss a state that is lower only once they have moved. For the states that count it found none more than 0.03 eV lower.", "With r²SCAN, VASP also relaxed the states that are stable or nearly so in a larger supercell, of 190 atoms whose images lie 13.7 Å apart, and corrected them likewise. That changed their energies by +0.13 eV at +3, −0.14 eV at +2, −0.07 eV at +1, −0.01 eV at 0, +0.02 eV at −1 and +0.14 eV at −2. DD-RSH-CAM wasn't run in that cell, and its energies at those charges are given the same changes. A still larger cell might move a level by up to as much again, either way. Any other charge takes the change of the nearest one that was repeated without a trapped carrier. Where its own hole is spread and not trapped, that state takes the change of the one without it.", "As the Fermi level rises through the gap, the defect's charge goes from +3 to +2, then −1, then −2. (+3/+2) lies 1.80 eV above the valence-band top and 4.39 eV below the conduction-band bottom. (+2/−1) lies 2.03 eV above the valence-band top and 4.16 eV below the conduction-band bottom. It takes more than one electron at once, but there the charge +1 lies 0.07 eV higher and 0 lies 0.01 eV higher, so near that a negative U isn't shown. (−1/−2) lies 5.68 eV above the valence-band top and 0.52 eV below the conduction-band bottom.", "Counting from the valence-band top, the study from r²SCAN's energies, in HSE06's gap of 5.0 eV, has (+3/+2) at 0.83 eV; (+2/+1) at 0.98 eV; (+1/0) at 1.13 eV; (0/−1) at 1.22 eV. That puts (+3/+2) 4.20 eV, (+2/+1) 4.05 eV, (+1/0) 3.90 eV and (0/−1) 3.81 eV below HSE06's conduction-band bottom. That study's energy at a charge of 0 isn't plain r²SCAN's, whose self-interaction tends to spread a carrier. The trapped hole's energy is taken from its orbital, as calculated in the same structure without that carrier. Not all of that study's levels are settled.", "At a charge of −1, it has 6 O at 2.00 to 2.10 Å, where Nb had 6 O at 1.83 to 2.13 Å. At a charge of −2, with one unpaired electron and 91% of the atoms' spin on eight Nb, it has 6 O at 1.99 to 2.10 Å, where Nb had 6 O at 1.83 to 2.13 Å. At a charge of +2, with one unpaired electron and 94% of the atoms' spin on two O, it has 5 O at 1.97 to 2.10 Å, where Nb had 6 O at 1.83 to 2.13 Å (of which 1 O is now 2.44 Å away), and lies 0.3 Å off the site, and one O atom has moved 1.0 Å off its site, and two O have formed a bond of 1.28 Å. At a charge of +3, it has 5 O at 1.94 to 2.15 Å, where Nb had 6 O at 1.83 to 2.13 Å (of which 1 O is now 2.59 Å away), and lies 0.4 Å off the site, and one O atom has moved 1.6 Å off its site, and two O have formed a bond of 1.40 Å.", "The defect's own relaxation in DD-RSH-CAM gained 0.27 eV at +3, 1.03 eV at +2, 0.24 eV at +1, 0.18 eV at 0, 0.07 eV at −1 and 0.09 eV at −2. With self-interaction taken out, the study in r²SCAN traps a hole 1.22 eV from the valence-band top, at a charge of 0. Methods can differ by half an eV or more on such a carrier, even on one structure.", "The following capture's numbers are only for information, and aren't settled, since one of its two states isn't counted as stable. At a charge of 0 the defect can capture an electron from the conduction-band bottom, which frees 4.17 eV. The atoms then move, by 3.0 amu^½ Å in mass-weighted distance, and give 1.70 eV to phonons, so the emission peaks at 2.47 eV. Of that relaxation, 0.40 eV is the correction for the cell's size, mostly for the ions' polarisation beyond it. The motion and its forces are only those within the cell. By the forces that set off that motion, the phonons' mean energy is 55 meV, and so the Huang–Rhys factor is 31. That makes the band 0.72 eV wide at half its height in the cold, and 0.81 eV at 300 K. The two states' parabolas cross 0.90 eV up, which is the classical barrier to capture without light. Any error in DD-RSH-CAM's gap passes into these energies. This capture is at the level (0/−1), 2.02 eV above the valence-band top and 4.17 eV below the conduction-band bottom. That isn't among the levels above, since the state at a charge of 0 misses being stable by 0.01 eV where it comes nearest. In that state, with one unpaired electron and 87% of the atoms' spin on one O, it has 6 O at 1.99 to 2.11 Å, where Nb had 6 O at 1.83 to 2.13 Å.", "In the study in r²SCAN, the last hole at a charge of +3 is bound hardly more deeply, if at all, than one that traps itself in the perfect crystal, which gains 0.74 eV with its self-interaction avoided. So it may belong or pass to the host, and that charge may not be stable. The study in r²SCAN doesn't count a charge of −2, since a carrier is too loosely held there. By that study one electron traps itself in the perfect crystal, and gains 0.37 eV. So the last electron may belong or pass to the host, and that charge may not be stable.", "The search can miss holes that are trapped on separate anions, and the hybrid was given a further start for them only where its notes say so, on one choice of atoms. So a state with several holes may lie lower than any here, by some tenths of an eV or more, which would move or add levels on the valence band's side.", "At a charge of +3 or +2, some of the holes are in a bond between the host's own O atoms. In DD-RSH-CAM the lowest such bond that we found in the perfect crystal, calculated likewise, has its own level (+2/0) 1.80 eV above the valence-band top. To move two of the defect's holes into one far away would cost 0.30 eV at +3 and 0.47 eV at +2. The perfect crystal wasn't tried with several such bonds, which may attract each other, so a level at which a second one forms may still be the host's.", "This Sn has no valence electron left to give once the defect's charge is −1, so at +3 the further holes are on the host's atoms."]}, "run_times": ["HSE06 single point, with a search for lower states, in our DFT code, 2 runs (80 atoms): 126 to 359 s each on 8 vCPUs (AMD EPYC).", "HSE06 relaxation, with a search for lower states, in our DFT code, 8 runs (80 atoms): 281 to 3,519 s each on 8 vCPUs (AMD EPYC, Intel Xeon).", "HSE06 band edges of the host in our DFT code (10 atoms): 14 s on 16 vCPUs (AMD EPYC).", "HSE06 relaxation of the host's own cell in our DFT code (10 atoms): 31 s on 8 vCPUs (AMD EPYC).", "HSE06 band edges of the host in our DFT code (10 atoms): 104 s on 8 vCPUs (Intel Xeon).", "DD-RSH-CAM single point, with a search for lower states, in our DFT code, 2 runs (80 atoms): 191 to 384 s each on 8 vCPUs (AMD EPYC).", "DD-RSH-CAM relaxation, with a search for lower states, in our DFT code, 8 runs (80 atoms): 386 to 6,095 s each on 8 vCPUs (AMD EPYC, Intel Xeon).", "DD-RSH-CAM band edges of the host in our DFT code (10 atoms): 30 s on 16 vCPUs (AMD EPYC).", "DD-RSH-CAM relaxation of the host's own cell in our DFT code (10 atoms): 57 s on 8 vCPUs (AMD EPYC).", "DD-RSH-CAM band edges of the host in our DFT code (10 atoms): 84 s on 8 vCPUs (Intel Xeon).", "HSE06 single point of a reference in our DFT code, 2 runs (1 to 2 atoms): 20 to 22 s each on 8 vCPUs (AMD EPYC).", "r²SCAN single point, with a search for lower states, in our DFT code, 6 runs (80 atoms): 29 to 107 s each on 8 vCPUs (AMD EPYC, Intel Xeon).", "r²SCAN single point of a reference in our DFT code, 2 runs (1 to 2 atoms): 3 to 5 s each on 8 vCPUs (AMD EPYC).", "G₀W₀ of the host in our DFT code (10 atoms): 11 s on 16 vCPUs (AMD EPYC).", "G₀W₀ of a doped supercell in our DFT code, 2 runs (80 atoms): 58 s each on 16 vCPUs (AMD EPYC)."]}